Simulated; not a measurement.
{"material": "Re(0001) on Ta-ended Ta₂N(0001) (ε-Fe₂N structure)", "family": "metal films on conducting carbides and nitrides", "design": {"metal": "Re(0001)", "substrate": "Ta2N(0001):Ta"}, "interface": "Re(0001) on Ta-ended Ta₂N(0001) (ε-Fe₂N structure)", "metal_structure": "hcp", "model": "A clean film on a clean face, at 0 K. It is strained to a common cell with at least six of its atoms to a layer, and never to a smaller one or a multiple of that, even where the two lattices match, so it usually meets the face at many different sites. The work of adhesion is the work to part them, or twice the metal's surface energy if that is less. The contact angle follows from it by the Young–Dupré equation.", "method": "r²SCAN+rVV10 with PAW at 450 eV, in the DFT code. The learned potential PET-MAD searched for the face's reconstruction and the film's placing, and DFT relaxed the lowest that it found, with the ceramic's lower half held and the film's outer layers rigid. There is no dipole correction. Each material's crystal and surface energy, and an insulator's band edges, were calculated once beforehand, and aren't among this design's timed runs.", "check_against_measurements": {"summary": "The work of adhesion was compared with published wetting, mostly read at second hand (Samsonov 1980, Xiao 1996, Nicholas 1998, Frage 2002, and others). Nearly all is of liquid drops, whose works were divided by 0.78, the median ratio of the liquids' measured tensions to the calculated surface energies. Only six pairs on these crystals were scored, too few for a verdict. Changes between Ag, Cu, Co and Ni on TiN were 0.89 J/m² off, against 1.68 for predicting none. The one change of substrate was 2.7 J/m² off, against a single doubtful angle for Co on ZrN, so the least change is supported only for a change of metal. On TiN and TiC, Ag, Cu, Co and Sn came out 0.5 to 1.2 J/m² too high. Pairs that reacted in the laboratory or were disputed were left out, though some are allowed here, such as Co on TiC. The angle was not scored, and the height is unchecked. Those six are all on the rock salt structure. Two that were found later, Cu on Mo₂C and Ag on Ti₂SnC, were missed by 0.1 and 0.2 J/m². The second was calculated to wet fully, so its value is just twice silver's surface energy. The other structures are unchecked, as are films of Sb, Bi and compounds.", "properties": {"work of adhesion": {"bar": "missed, with an error in a change of 1.30 J/m² where at most 0.45 was allowed, on 4 independent changes where 8 were needed", "least_change_taken_as_resolved": "1.5 J/m²"}}}, "warnings": ["This face's ending names its highest atoms, or an ionic crystal's highest cation, which needn't make up its whole outer plane."], "work_of_adhesion_J_per_m2": 6.04, "work_to_part_J_per_m2": 6.04, "work_to_part_before_sides_relax_J_per_m2": 6.55, "work_to_part_by_PET_MAD_J_per_m2": 5.75, "given_back_as_sides_relax_J_per_m2": {"film": 0.41, "ceramic": 0.1}, "contact_angle_degrees": 28, "metal_surface_energy_J_per_m2": 3.21, "ceramic_surface_energy_mean_of_both_faces_J_per_m2": 3.24, "first_layer_above_highest_ceramic_atom_angstrom": 2.19, "first_layer_to_nearest_ceramic_atom": {"Re–Ta": {"least_angstrom": 2.56, "mean_angstrom": 2.66, "film_atoms": 22, "film_atoms_near_the_least": 22, "near_means_within_angstrom": 0.35}, "Re–N": {"least_angstrom": 3.66, "mean_angstrom": 4.04, "film_atoms": 22, "film_atoms_near_the_least": 11, "near_means_within_angstrom": 0.35}}, "in_the_top_angstrom_of_a_cell_of_the_bare_face": "3 Ta", "area_angstrom2": 144.8, "film_principal_strains": [0.0532, -0.0475], "angle_as_laid_between_film_shortest_in_plane_bond_and_face_shortest_repeat_degrees": 0.0, "k_mesh": [5, 1, 1], "crystals": ["Ta₂N is indexed in P-31m, with a = 5.279 Å, c = 4.921 Å, as DFT relaxed it. It started from the Materials Project's entry mp-1079438, which PET-MAD relaxed first."], "structure_relaxed_by_PET_MAD": {"cell_angstrom": [[5.279, 0.0, 0.0], [0.0, 27.43, 0.0], [0.0, 0.0, 28.361]], "elements": ["Ta", "Ta", "Ta", "Ta", "Ta", "Ta", "Ta", "Ta", "Ta", "Ta", "Ta", "Ta", "Ta", "Ta", "Ta", "Ta", "Ta", "Ta", "N", "N", "N", "N", "N", "N", "Ta", "Ta", "Ta", "Ta", "Ta", "Ta", "Ta", "Ta", "Ta", "Ta", "Ta", "Ta", "Ta", "Ta", "Ta", "Ta", "Ta", "Ta", "N", "N", "N", "N", "N", "N", "N", "N", "N", "N", "N", "N", "Ta", "Ta", "Ta", "Ta", "Ta", "Ta", "Ta", "Ta", "Ta", "Ta", "Ta", "Ta", "Ta", "Ta", "Ta", "Ta", "Ta", "Ta", "N", "N", "N", "N", "N", "N", "Ta", "Ta", "Ta", "Ta", "Ta", "Ta", "Ta", "Ta", "Ta", "Ta", "Ta", "Ta", "Ta", "Ta", "Ta", "Ta", "Ta", "Ta", "N", "N", "N", "N", "N", "N", "N", "N", "N", "N", "N", "N", "Re", "Re", "Re", "Re", "Re", "Re", "Re", "Re", "Re", "Re", "Re", "Re", "Re", "Re", "Re", "Re", "Re", "Re", "Re", "Re", "Re", "Re", "Re", "Re", "Re", "Re", "Re", "Re", "Re", "Re", "Re", "Re", "Re", "Re", "Re", "Re", "Re", "Re", "Re", "Re", "Re", "Re", "Re", "Re", "Re", "Re", "Re", "Re", "Re", "Re", "Re", "Re", "Re", "Re", "Re", "Re", "Re", "Re", "Re", "Re", "Re", "Re", "Re", "Re", "Re", "Re", "Re", "Re", "Re", "Re", "Re", "Re", "Re", "Re", "Re", "Re", "Re", "Re", "Re", "Re", "Re", "Re", "Re", "Re", "Re", "Re", "Re", "Re"], "positions_angstrom": [[1.877, 15.299, 13.826], [4.404, 19.897, 13.835], [1.663, 6.091, 13.74], [4.296, 10.658, 13.748], [1.558, 24.359, 13.795], [4.249, 1.542, 13.801], [4.456, 16.738, 13.815], [1.814, 21.234, 13.752], [4.226, 7.654, 13.712], [1.734, 12.219, 13.707], [4.332, 25.854, 13.831], [1.726, 3.079, 13.87], [1.75, 18.217, 13.844], [4.323, 22.863, 13.875], [1.652, 9.143, 14.018], [4.452, 13.563, 13.87], [1.694, 0.101, 13.883], [4.41, 4.734, 13.832], [-0.013, 18.311, 12.591], [2.587, 22.87, 12.598], [-0.007, 9.15, 12.578], [2.682, 13.743, 12.568], [-0.054, 0.008, 12.631], [2.63, 4.572, 12.587], [0.875, 16.791, 11.37], [3.501, 21.358, 11.373], [0.889, 7.649, 11.382], [3.538, 12.23, 11.336], [0.85, 25.944, 11.391], [3.5, 3.069, 11.382], [3.532, 15.226, 11.348], [0.858, 19.78, 11.342], [3.513, 6.068, 11.334], [0.89, 10.65, 11.375], [3.487, 24.359, 11.375], [0.855, 1.499, 11.376], [3.527, 18.288, 11.376], [0.87, 22.859, 11.342], [3.539, 9.149, 11.315], [0.922, 13.73, 11.346], [3.52, 0.002, 11.357], [0.898, 4.564, 11.346], [2.64, 16.769, 10.11], [5.265, 21.334, 10.106], [2.636, 7.615, 10.098], [5.299, 12.191, 10.105], [2.624, 25.907, 10.118], [5.271, 3.041, 10.114], [0.012, 15.252, 10.106], [2.64, 19.812, 10.111], [0.01, 6.107, 10.108], [2.639, 10.684, 10.1], [-0.013, 24.395, 10.114], [2.629, 1.529, 10.114], [1.76, 15.238, 8.859], [4.4, 19.81, 8.859], [1.76, 6.095, 8.859], [4.4, 10.667, 8.859], [1.76, 24.382, 8.859], [4.4, 1.523, 8.859], [4.4, 16.764, 8.859], [1.76, 21.335, 8.859], [4.4, 7.62, 8.859], [1.76, 12.192, 8.859], [4.4, 25.907, 8.859], [1.76, 3.049, 8.859], [1.759, 18.287, 8.859], [4.398, 22.858, 8.859], [1.759, 9.143, 8.859], [4.398, 13.715, 8.859], [1.759, 0.0, 8.859], [4.398, 4.572, 8.859], [0.0, 18.286, 7.675], [2.64, 22.858, 7.675], [0.0, 9.143, 7.675], [2.64, 13.715, 7.675], [0.0, 27.43, 7.675], [2.64, 4.571, 7.675], [0.904, 16.722, 6.427], [3.543, 21.293, 6.427], [0.904, 7.578, 6.427], [3.543, 12.15, 6.427], [0.904, 25.865, 6.427], [3.543, 3.007, 6.427], [3.543, 15.279, 6.427], [0.903, 19.851, 6.427], [3.543, 6.136, 6.427], [0.903, 10.707, 6.427], [3.543, 24.422, 6.427], [0.903, 1.564, 6.427], [3.474, 18.287, 6.427], [0.834, 22.858, 6.427], [3.474, 9.143, 6.427], [0.834, 13.715, 6.427], [3.474, -0.0, 6.427], [0.834, 4.572, 6.427], [2.64, 16.763, 5.5], [0.001, 21.335, 5.5], [2.64, 7.62, 5.5], [0.001, 12.191, 5.5], [2.64, 25.906, 5.5], [0.001, 3.048, 5.5], [0.0, 15.239, 5.5], [2.64, 19.81, 5.5], [0.0, 6.095, 5.5], [2.64, 10.667, 5.5], [0.0, 24.382, 5.5], [2.64, 1.524, 5.5], [3.713, 26.738, 16.193], [6.347, 26.489, 16.175], [5.287, 29.084, 16.165], [3.798, 31.449, 16.195], [7.845, 29.11, 16.182], [6.463, 31.716, 16.195], [5.432, 34.154, 16.019], [4.115, 36.553, 16.033], [8.06, 34.16, 16.068], [6.714, 36.661, 16.575], [5.59, 39.068, 15.988], [4.312, 41.76, 16.324], [8.244, 39.012, 16.057], [6.964, 41.433, 16.075], [5.87, 44.006, 16.16], [4.785, 46.425, 16.208], [8.419, 44.158, 16.162], [7.402, 46.747, 16.175], [6.063, 49.148, 16.083], [5.057, 51.634, 16.173], [8.753, 49.004, 16.194], [7.774, 51.52, 16.183], [5.074, 25.73, 18.423], [7.73, 25.678, 18.396], [6.528, 28.154, 18.396], [5.286, 30.661, 18.4], [3.894, 28.246, 18.404], [7.91, 30.696, 18.432], [6.782, 33.23, 18.373], [5.485, 35.579, 18.498], [4.128, 33.157, 18.303], [8.194, 35.652, 18.426], [7.031, 38.282, 18.507], [5.754, 40.674, 18.35], [4.377, 38.142, 18.258], [8.402, 40.598, 18.41], [7.246, 43.075, 18.321], [6.084, 45.603, 18.409], [4.617, 43.234, 18.467], [8.696, 45.7, 18.395], [7.477, 48.194, 18.422], [6.321, 50.68, 18.375], [4.859, 48.103, 18.359], [8.971, 50.615, 18.417], [3.777, 26.564, 20.636], [6.417, 26.564, 20.636], [5.217, 29.057, 20.636], [4.017, 31.551, 20.636], [7.857, 29.057, 20.636], [6.657, 31.551, 20.636], [5.457, 34.045, 20.636], [4.257, 36.538, 20.636], [8.097, 34.045, 20.636], [6.897, 36.538, 20.636], [5.697, 39.032, 20.636], [4.497, 41.526, 20.636], [8.336, 39.032, 20.636], [7.137, 41.526, 20.636], [5.937, 44.019, 20.636], [4.737, 46.513, 20.636], [8.576, 44.019, 20.636], [7.377, 46.513, 20.636], [6.177, 49.006, 20.636], [4.977, 51.5, 20.636], [8.816, 49.006, 20.636], [7.617, 51.5, 20.636], [5.057, 25.732, 22.861], [7.697, 25.732, 22.861], [6.497, 28.226, 22.861], [5.297, 30.72, 22.861], [3.857, 28.226, 22.861], [7.936, 30.72, 22.861], [6.737, 33.213, 22.861], [5.537, 35.707, 22.861], [4.097, 33.213, 22.861], [8.177, 35.707, 22.861], [6.977, 38.201, 22.861], [5.777, 40.694, 22.861], [4.337, 38.201, 22.861], [8.416, 40.694, 22.861], [7.217, 43.188, 22.861], [6.017, 45.682, 22.861], [4.577, 43.188, 22.861], [8.656, 45.682, 22.861], [7.457, 48.175, 22.861], [6.257, 50.669, 22.861], [4.817, 48.175, 22.861], [8.896, 50.669, 22.861]]}, "structure_relaxed_by_DFT": {"cell_angstrom": [[5.279, 0.0, 0.0], [0.0, 27.43, 0.0], [0.0, 0.0, 28.361]], "elements": ["Ta", "Ta", "Ta", "Ta", "Ta", "Ta", "Ta", "Ta", "Ta", "Ta", "Ta", "Ta", "Ta", "Ta", "Ta", "Ta", "Ta", "Ta", "N", "N", "N", "N", "N", "N", "Ta", "Ta", "Ta", "Ta", "Ta", "Ta", "Ta", "Ta", "Ta", "Ta", "Ta", "Ta", "Ta", "Ta", "Ta", "Ta", "Ta", "Ta", "N", "N", "N", "N", "N", "N", "N", "N", "N", "N", "N", "N", "Ta", "Ta", "Ta", "Ta", "Ta", "Ta", "Ta", "Ta", "Ta", "Ta", "Ta", "Ta", "Ta", "Ta", "Ta", "Ta", "Ta", "Ta", "N", "N", "N", "N", "N", "N", "Ta", "Ta", "Ta", "Ta", "Ta", "Ta", "Ta", "Ta", "Ta", "Ta", "Ta", "Ta", "Ta", "Ta", "Ta", "Ta", "Ta", "Ta", "N", "N", "N", "N", "N", "N", "N", "N", "N", "N", "N", "N", "Re", "Re", "Re", "Re", "Re", "Re", "Re", "Re", "Re", "Re", "Re", "Re", "Re", "Re", "Re", "Re", "Re", "Re", "Re", "Re", "Re", "Re", "Re", "Re", "Re", "Re", "Re", "Re", "Re", "Re", "Re", "Re", "Re", "Re", "Re", "Re", "Re", "Re", "Re", "Re", "Re", "Re", "Re", "Re", "Re", "Re", "Re", "Re", "Re", "Re", "Re", "Re", "Re", "Re", "Re", "Re", "Re", "Re", "Re", "Re", "Re", "Re", "Re", "Re", "Re", "Re", "Re", "Re", "Re", "Re", "Re", "Re", "Re", "Re", "Re", "Re", "Re", "Re", "Re", "Re", "Re", "Re", "Re", "Re", "Re", "Re", "Re", "Re"], "positions_angstrom": [[1.857, 15.241, 13.841], [4.357, 19.876, 13.819], [1.7, 6.074, 13.746], [4.326, 10.644, 13.738], [1.578, 24.413, 13.767], [4.25, 1.529, 13.796], [4.478, 16.639, 13.789], [1.785, 21.246, 13.752], [4.272, 7.623, 13.719], [1.737, 12.178, 13.705], [4.31, 25.846, 13.806], [1.722, 3.048, 13.824], [1.78, 18.183, 13.81], [4.352, 22.85, 13.833], [1.724, 9.119, 13.945], [4.472, 13.525, 13.795], [1.709, 0.076, 13.848], [4.459, 4.664, 13.796], [-0.005, 18.283, 12.602], [2.599, 22.866, 12.586], [0.01, 9.134, 12.556], [2.676, 13.709, 12.549], [-0.048, 0.004, 12.605], [2.649, 4.564, 12.564], [0.893, 16.762, 11.366], [3.525, 21.331, 11.376], [0.895, 7.624, 11.377], [3.537, 12.196, 11.324], [0.863, 25.92, 11.382], [3.518, 3.051, 11.37], [3.531, 15.238, 11.371], [0.882, 19.793, 11.373], [3.531, 6.084, 11.347], [0.889, 10.658, 11.371], [3.509, 24.368, 11.377], [0.871, 1.52, 11.387], [3.527, 18.284, 11.387], [0.868, 22.855, 11.355], [3.504, 9.142, 11.351], [0.888, 13.724, 11.362], [3.501, -0.002, 11.366], [0.886, 4.566, 11.352], [2.647, 16.762, 10.117], [5.276, 21.325, 10.116], [2.638, 7.617, 10.109], [5.298, 12.188, 10.108], [2.628, 25.902, 10.122], [5.275, 3.041, 10.116], [0.002, 15.241, 10.112], [2.643, 19.806, 10.12], [0.008, 6.1, 10.11], [2.636, 10.663, 10.105], [-0.007, 24.388, 10.118], [2.629, 1.525, 10.118], [1.76, 15.238, 8.859], [4.4, 19.81, 8.859], [1.76, 6.095, 8.859], [4.4, 10.667, 8.859], [1.76, 24.382, 8.859], [4.4, 1.523, 8.859], [4.4, 16.764, 8.859], [1.76, 21.335, 8.859], [4.4, 7.62, 8.859], [1.76, 12.192, 8.859], [4.4, 25.907, 8.859], [1.76, 3.049, 8.859], [1.759, 18.287, 8.859], [4.398, 22.858, 8.859], [1.759, 9.143, 8.859], [4.398, 13.715, 8.859], [1.759, 0.0, 8.859], [4.398, 4.572, 8.859], [0.0, 18.286, 7.675], [2.64, 22.858, 7.675], [0.0, 9.143, 7.675], [2.64, 13.715, 7.675], [0.0, 27.43, 7.675], [2.64, 4.571, 7.675], [0.904, 16.722, 6.427], [3.543, 21.293, 6.427], [0.904, 7.578, 6.427], [3.543, 12.15, 6.427], [0.904, 25.865, 6.427], [3.543, 3.007, 6.427], [3.543, 15.279, 6.427], [0.903, 19.851, 6.427], [3.543, 6.136, 6.427], [0.903, 10.707, 6.427], [3.543, 24.422, 6.427], [0.903, 1.564, 6.427], [3.474, 18.287, 6.427], [0.834, 22.858, 6.427], [3.474, 9.143, 6.427], [0.834, 13.715, 6.427], [3.474, -0.0, 6.427], [0.834, 4.572, 6.427], [2.64, 16.763, 5.5], [0.001, 21.335, 5.5], [2.64, 7.62, 5.5], [0.001, 12.191, 5.5], [2.64, 25.906, 5.5], [0.001, 3.048, 5.5], [0.0, 15.239, 5.5], [2.64, 19.81, 5.5], [0.0, 6.095, 5.5], [2.64, 10.667, 5.5], [0.0, 24.382, 5.5], [2.64, 1.524, 5.5], [3.697, 26.756, 16.164], [6.299, 26.476, 16.139], [5.3, 29.099, 16.143], [3.731, 31.462, 16.162], [7.834, 29.098, 16.161], [6.441, 31.715, 16.159], [5.439, 34.158, 16.013], [4.135, 36.556, 16.025], [8.082, 34.171, 16.067], [6.756, 36.642, 16.517], [5.58, 39.049, 15.994], [4.295, 41.789, 16.219], [8.25, 39.024, 16.021], [6.89, 41.374, 16.094], [5.903, 44.067, 16.15], [4.716, 46.405, 16.193], [8.426, 44.113, 16.122], [7.367, 46.738, 16.131], [5.998, 49.065, 16.091], [5.058, 51.597, 16.145], [8.72, 49.018, 16.156], [7.79, 51.537, 16.134], [5.078, 25.665, 18.344], [7.733, 25.656, 18.321], [6.503, 28.117, 18.338], [5.29, 30.644, 18.33], [3.878, 28.186, 18.342], [7.921, 30.65, 18.378], [6.761, 33.186, 18.3], [5.49, 35.574, 18.42], [4.113, 33.126, 18.273], [8.19, 35.627, 18.368], [7.018, 38.248, 18.428], [5.757, 40.657, 18.344], [4.367, 38.114, 18.216], [8.424, 40.603, 18.319], [7.249, 43.078, 18.287], [6.072, 45.614, 18.344], [4.613, 43.176, 18.387], [8.672, 45.639, 18.339], [7.478, 48.124, 18.342], [6.304, 50.613, 18.306], [4.853, 48.089, 18.323], [8.933, 50.583, 18.354], [3.752, 26.576, 20.572], [6.391, 26.576, 20.572], [5.191, 29.07, 20.572], [3.992, 31.563, 20.572], [7.831, 29.07, 20.572], [6.631, 31.563, 20.572], [5.431, 34.057, 20.572], [4.232, 36.55, 20.572], [8.071, 34.057, 20.572], [6.871, 36.55, 20.572], [5.671, 39.044, 20.572], [4.471, 41.538, 20.572], [8.311, 39.044, 20.572], [7.111, 41.538, 20.572], [5.911, 44.031, 20.572], [4.711, 46.525, 20.572], [8.551, 44.031, 20.572], [7.351, 46.525, 20.572], [6.151, 49.019, 20.572], [4.951, 51.512, 20.572], [8.791, 49.019, 20.572], [7.591, 51.512, 20.572], [5.031, 25.745, 22.798], [7.671, 25.745, 22.798], [6.471, 28.238, 22.798], [5.271, 30.732, 22.798], [3.832, 28.238, 22.798], [7.911, 30.732, 22.798], [6.711, 33.226, 22.798], [5.511, 35.719, 22.798], [4.072, 33.226, 22.798], [8.151, 35.719, 22.798], [6.951, 38.213, 22.798], [5.751, 40.707, 22.798], [4.311, 38.213, 22.798], [8.391, 40.707, 22.798], [7.191, 43.2, 22.798], [5.991, 45.694, 22.798], [4.551, 43.2, 22.798], [8.631, 45.694, 22.798], [7.431, 48.188, 22.798], [6.231, 50.681, 22.798], [4.791, 48.188, 22.798], [8.87, 50.681, 22.798]]}, "notes_on_the_results": {"warnings": ["The ceramic's top, from which the height is taken, is at its highest Ta, and 0.22 Å above the bare face's. Of the atoms in its outer 1 Å, 5 of 18 Ta have risen by 0.10 to 0.22 Å. The rest have kept their heights within 0.1 Å."]}, "run_times": ["search of a film's placings with PET-MAD (196 atoms): 177 s on 16 vCPUs (AMD EPYC).", "r²SCAN+rVV10 relaxation of a slab, 5 runs (88 to 196 atoms): 73 to 973 s each on 16 vCPUs (AMD EPYC, Intel Xeon)."]}